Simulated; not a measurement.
{"formula": "CoSeCl", "space_group": "P3m1", "property": "one free layer's structure and bands, and the energy to peel it off the crystal", "method": {"name": "r²SCAN+rVV10, with HSE06 for the gap that is marked so", "program": "dft", "known_error": "In our tests its exfoliation energies lay within the wide scatter of measurements for three crystals and 35% under the one measurement for a fourth, the gaps of 11 monolayers were on average a fifth narrower than tunnelling spectra give on a substrate (which itself narrows them), and the ionisation energies of three dichalcogenides were within 0.15 eV of the usual values on a substrate, so that with the narrow gaps their affinities came out 0.4 to 0.6 eV too large, while wide-gap BN's ionisation energy was 1.5 eV too small. Those tests were all without HSE06."}, "notes": ["Here k is in the reciprocal vectors of the layer's cell.", "The layer is polar, so its ionisation energies and affinities are for its lower face and then its upper one, by the heights in its structure.", "The layer's values leave out spin–orbit coupling.", "The shortest contact between the crystal's layers is Se–Cl.", "The layer was relaxed with about 14 Å of vacuum between its images, keeping its symmetry, and wasn't tested for distortions or unstable vibrations. Its cell is converged to about 0.3% by its stress, with any steps made between relaxations in fixed cells.", "The space group and the ground state are the bulk crystal's, as are the sizes of the errors in the later notes, though their warnings about the method hold for the layer too.", "The remaining notes are on the crystal's structure and ground state.", "The gap in r²SCAN+rVV10 is typically 20 to 30% too narrow, by our tests."], "caution": "Some of these results are doubtful; see the notes after them.", "structure": {"free_layer": {"layer_group_in_its_standard_setting": "p3m1", "cell": {"a": 3.346, "b": 3.346, "gamma": 120.0}, "columns": ["element", "x", "y", "height_Å"], "atoms": [["Co", 0.0, 0.0, 0.038], ["Se", 0.6667, 0.3333, 1.314], ["Cl", 0.3333, 0.6667, -1.314]], "relaxed_in": "r²SCAN+rVV10"}, "bulk_crystal": {"cell": {"a": 3.346, "c": 5.863}, "sites": [["Co", "1a", 0, 0, 0], ["Se", "1b", "1/3", "2/3", 0.2176], ["Cl", "1c", "2/3", "1/3", 0.7694]], "relaxed_in": "r²SCAN+rVV10", "starting_structure": "a calculated one from the Alexandria database"}}, "values": {"exfoliation_energy_meV_per_Å2": 17.1, "exfoliation_energy_meV_per_atom": 55, "exfoliation_energy_from_a_better_stacking_meV_per_Å2": 17.5, "layer_band_gap_eV": 1.65, "layer_gap_is_direct": null, "layer_least_direct_gap_eV": 1.73, "layer_least_direct_gap_at": "a point 0.8 of the way from Γ to K", "layer_band_gap_hse06_eV": 2.88, "layer_ionisation_energy_eV": [6.4, 6.25], "layer_electron_affinity_eV": [4.75, 4.6], "layer_step_in_vacuum_level_eV": 0.14, "layer_magnetic_order": "none", "layer_thickness_between_outermost_nuclei_Å": 2.63, "layer_strain_when_freed_percent": 0.0, "layer_spacing_in_the_crystal_Å": 5.86, "shortest_contact_between_layers_Å": 3.77}, "ground_state": {"method": "r²SCAN+rVV10", "program": "dft", "energy_above_hull_meV_per_atom": 73, "magnetic_order": "none"}, "notes_on_the_results": {"notes": ["By an estimate from runs of rigid layers, the crystal would gain 0.4 meV/Å² by sliding its layers to another stacking.", "The layer's gap comes out indirect, with its valence top at a point near k = (0.13, 0.11) and its conduction bottom at a point 0.8 of the way from Γ to K, but by under 0.1 eV, too little for the method to settle.", "In HSE06, by the DFT code, at the same positions and without spin–orbit coupling or a dipole correction, the layer's gap is 2.88 eV, indirect by 0.46 eV. If this gap lies between the filled and the empty d levels of Co, HSE06 may overstate it, since in pyrite it sets such levels over 1 eV farther apart than GW does (Zhang and Jiang, 2021, Front. Chem. 9, 747972). The crystal's gap in HSE06 is 2.40 eV."]}, "run_times": {"this_property": ["r²SCAN+rVV10 single point, 5 runs (3 atoms): from 5 s to 11 s (both of those: 245 k-points) on 4 vCPUs (Intel Xeon), summing to 33 s.", "r²SCAN+rVV10 relaxation in a fixed cell, 2 runs (3 atoms, 49 k-points, cell with vacuum): 7 s (4 steps) and 8 s (2 steps) on 4 vCPUs (Intel Xeon).", "r²SCAN+rVV10 single point with band energies, 3 runs (3 atoms, 49 k-points, cell with vacuum): from 8 s (bands at 30 k-points) to 10 s (bands at 39 k-points) on 4 vCPUs (Intel Xeon), summing to 27 s.", "HSE06 single point with band energies, 3 runs (3 atoms): from 6 s (320 k-points, bands at 1 k-point) to 23 s (98 k-points, bands at 6 k-points, cell with vacuum) on 16 vCPUs, summing to 42 s.", "Together these used 16 vCPU-minutes."]}}